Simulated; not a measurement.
{"material": "amorphous B₆₅H₃₅ at 1.476 g/cm³", "family": "covalent amorphous films", "design": {"base": "B", "second": "H", "second_percent": 35, "third": null, "third_percent": 0, "fourth": null, "fourth_percent": 0, "packing": 74}, "nominal_atomic_percent": {"B": 65.0, "H": 35.0}, "method": "Learned potentials (NEPs) cooled 6 melts of about 133 atoms (starting temperature 1900 to 2200 K) at 4.2 to 67 K/ps, at the design's density. Of several coolings of each, the amorphous one of lowest energy was annealed by the learned potential PET-MAD. The amorphous ones were 6 from NEP89. r²SCAN+rVV10 then relaxed each glass's atoms at 0 K. Springs hindered gas molecules from forming while it was hot, and where there is Si they also hinder any O from bonding to C or H. The density is an input. So fast a quench leaves far more dangling bonds than a real film has, and the composition may really crystallise or unmix. VASP then calculated the cells in r²SCAN+rVV10 at one k-point, without spin. A cell counts as relaxed if no force is over 0.15 eV/Å. A learned potential proposes how the ions follow a strain or a field, and directions in which it slides are pinned. That can leave one cell's modulus a fifth too high. The moduli are Voigt's averages, an upper bound. Neighbours are counted within 0.4 Å of the sum of their covalent radii but not across four-membered rings, and their means are over the atoms other than hydrogen. The mean bond length averages each kind of bond's median, and leaves out bonds to hydrogen. The formation energy is from the elements' crystals and molecules, whose runs had their own cutoff and k-meshes, with no correction. The electrons' responses are plain r²SCAN's. The spectrum is of independent electrons on a finer mesh, with the empty bands raised by HSE06's shift. The index is at 633 nm, from ε∞ in a finite field, with that spectrum's dispersion. A defect's absorption can pull a cell's index below √ε∞.", "check_against_measurements": {"summary": "Against measurements on deposited films, at their measured densities, this method's mean error, and its root-mean-square error in a change, were: Young's modulus 15% high and 31% (9 cases, and 4 with no value); index 31% high and 76% (10 cases, and 7 with no value); dielectric constant κ 4% low and 23% (13 cases, and 1 with no value). Over amorphous materials of all sorts, they were 1% high and 2% for 50 bond lengths, and 1% high and 13% for 53 coordination numbers. The index did no better than predicting no change. No formation energy or thermal conductivity was compared.", "properties": {"Young's modulus": {"bar": "missed, with an error in a change of 31%, against a bar of 22% and 143% for predicting no change", "least_change_taken_as_resolved": "37%"}, "dielectric constant κ": {"bar": "missed, with an error in a change of 23%, against a bar of 15% and 40% for predicting no change", "least_change_taken_as_resolved": "27%"}, "mean bond length": {"bar": "missed, with an error in a change of 2.7% among films, against a bar of 2% and 22% for predicting no change", "least_change_taken_as_resolved": "4%"}, "mean coordination number": {"bar": "missed, with an error in a change of 13% (15% among films), against a bar of 10% and 69% for predicting no change", "least_change_taken_as_resolved": "17%"}}, "failed": {"refractive index": "an error in a change of 76%, against a bar of 3.5% and 18% for predicting no change"}}, "caution": "Some of these results are doubtful; see the notes after them.", "density_g_per_cm3": {"mean": 1.476, "standard_error": 0.0, "cells": 4}, "youngs_modulus_gpa": {"mean": 83.742, "standard_error": 2.011, "cells": 4}, "refractive_index": {"mean": 2.463, "standard_error": 0.026, "cells": 2}, "mean_coordination": {"mean": 6.066, "standard_error": 0.071, "cells": 4}, "mean_bond_length_angstrom": {"mean": 1.785, "standard_error": 0.001, "cells": 4}, "formation_energy_ev_per_atom": {"mean": 0.062, "standard_error": 0.011, "cells": 4}, "pressure_gpa": {"mean": -0.354, "standard_error": 0.375, "cells": 4}, "reuss_lower_bound_on_youngs_modulus_gpa": 75.249, "neighbours": {"B": {"B": {"number": 5.452, "median_distance_angstrom": 1.785}, "H": {"number": 0.614, "median_distance_angstrom": 1.189}}, "H": {"B": {"number": 1.139, "median_distance_angstrom": 1.189}}}, "notes_on_the_results": {"remarks": ["At this density 2 of the 6 melts ended with a large hole, or with no network that runs through the cell in all three directions, and are left out.", "Cell 1 gave no response to a field. Its gap in r²SCAN is under 0.25 eV, which is too narrow for a finite field.", "Cell 3 gave no ions' response. The learned potential, which proposes the ions' moves, kept sliding into other minima.", "HSE06's highest filled and lowest empty levels at Γ, which may be a defect's, lie 0.37, 1.67, 1.51 eV apart in the cells. It puts the six levels on each side of the gap 0.60 eV further apart, on average, than r²SCAN does.", "The cells' own indices are 2.437, 2.489.", "These cells' mean spectrum absorbs at the index's wavelength (α is about 20,000 cm⁻¹), so that figure is the real part."]}, "run_times": ["melt and quenches on learned NEPs in LAMMPS, and an anneal on PET-MAD-S 1.6, 6 runs (132 to 134 atoms): 5,467 to 5,617 s each on 4 vCPUs (AMD EPYC).", "r²SCAN+rVV10 relaxation in VASP, 4 runs (132 to 134 atoms): 661 to 1,937 s each on 16 vCPUs (AMD EPYC).", "r²SCAN response to a field in VASP, with no result: 69 s on 16 vCPUs (AMD EPYC).", "r²SCAN+rVV10 elastic constants in VASP, 4 runs (132 to 134 atoms): 554 to 1,922 s each on 16 vCPUs (AMD EPYC, Intel Xeon).", "HSE06 levels in VASP, 3 runs (132 to 134 atoms): 66 to 85 s each on 16 vCPUs (AMD EPYC).", "r²SCAN optical spectrum in VASP, 3 runs (132 to 134 atoms): 284 to 388 s each on 16 vCPUs (AMD EPYC).", "r²SCAN response to a field in VASP, 2 runs (134 atoms): 409 to 644 s each on 16 vCPUs (AMD EPYC, Intel Xeon).", "r²SCAN+rVV10 force constants in VASP (134 atoms): 556 s on 16 vCPUs (Intel Xeon).", "r²SCAN+rVV10 force constants in VASP, with no result: 535 s on 16 vCPUs (AMD EPYC)."]}